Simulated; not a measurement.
{"material": "amorphous SiO₂/largely crystalline HfO₂ with an oxide layer of 50% Hg and 50% La", "family": "dipole layers between amorphous silica and largely crystalline hafnia", "design": {"dopant": "La", "codopant": "Hg", "share": 50}, "added_cations_1e14_per_cm2": {"Hg": 3.63, "La": 3.63}, "method": "Learned potentials made this structure. NEP89 quenched the two films, and PET-MAD relaxed them, and then, with every mass set to 25 u, melted the middle of the stack at 5000 K, held it at 3200 K for 4.5 ps, cooled it to 1400 K in 9 ps and then to 100 K, and relaxed it. r²SCAN at 500 eV (PAW, Γ point, dipole correction) then relaxed it for up to 12 steps, towards 0.12 eV/Å. Atoms tagged 0 stayed where the potentials put them, and those tagged 2 moved as one body. The undoped stacks' and crystalline oxides' values were calculated beforehand in the DFT code, with the same PAW files. A threshold shift is the vacuum step of a blank, which is the same stack with a layer of HfO₂, less this stack's.", "check_against_measurements": "This method missed its check: for six elements, differences between mean shifts were 0.32 V off, where 0.25 was allowed and predicting no change gives 0.44. That supports a large change's direction, and not its size. The other quantities are unchecked. No measured shift was compared for Hg.", "limits": "There is no silicon channel, gate metal or fixed charge, and the layer was put at the interface by hand. The potentials have no explicit long-range electrostatics. PET-MAD's energies favour large dipoles more than r²SCAN's do, so it probably exaggerates differences between layers. The slab's free faces can set its gap. The melt's height is fixed by an assumed volume for each oxide, which the added thickness mostly repeats.", "note": "This is one small glass. Its step scatters from glass to glass by 0.6 to 1.2 V, depending on the layer, so only the mean of many is a prediction. A state's shares are as the DFT code divides it among the atoms, and another division would give other shares.", "zero_of_the_shifts": "The blank only adds HfO₂ to HfO₂, which should shift nothing, yet its vacuum step lies 0.26 ± 0.05 V from that of the stack with no layer, for an unknown cause. So the zero of these shifts is unsure by about that much, and those from the blank were mostly more negative than the measured ones.", "r2SCAN": {"vacuum_step_hafnia_less_silica_eV": -0.932, "slab_gap_eV": 2.794, "highest_filled_state_shares": {"Si": 0.05, "O": 0.94, "Hf": 0.0, "Hg": 0.0, "La": 0.0}, "lowest_empty_state_shares": {"Si": 0.03, "O": 0.5, "Hf": 0.05, "Hg": 0.4, "La": 0.03}, "threshold_shift_V": -0.547, "largest_force_left_eV_per_angstrom": 0.107, "dopants": {"Hg": {"effective_coordination_number": 2.54, "oxygen_bond_angstrom": 2.047, "share_of_its_oxygens_on_Si": 0.45, "share_of_its_oxygens_on_Hf": 0.55}, "La": {"effective_coordination_number": 5.14, "oxygen_bond_angstrom": 2.395, "share_of_its_oxygens_on_Si": 0.39, "share_of_its_oxygens_on_Hf": 0.67}}, "Si_O_Si_bridges": 41, "oxygens_on_one_Si": 13, "O_O_bonds": 0}, "structure_from_the_learned_potentials": {"cell_angstrom": [10.5, 10.5, 29.0], "elements": "Si O Si O O O O O O Si O O Si O O O Si O O O Si O O O Si O O O O O Si O Si Si Si Si Si Si O O O O O Si Si O O O Si O O Si O Si Si O O Si O Si O O O O Si O O O O O Si O O Hf O O O O O O O O Hf Hf O Hf O O Hf O O O O O O O O O Hf Hf Hf Hf Hf Hf Hf O Hf O O O O O Hf Hf Hf Hf O O O Hf O O O Hf O O O Hf O O O O O Hf Hf O O O O Hf O Hf O O O O O O Hg La La O Hg La O O O O O Hg Hg La", "tags": "001010011000010001111111000001010000111000110110110101100110010001101110211221221112112121212112221212111221111211212211222211222212122112121221111111111111111111", "positions_angstrom": [[4.132, 8.754, 5.814], [2.688, 8.373, 5.112], [8.702, 0.213, 12.479], [7.721, 10.191, 6.175], [8.532, 9.313, 11.682], [3.812, 10.216, 6.422], [1.936, 1.716, 5.932], [4.097, 2.69, 10.16], [4.384, 4.845, 16.395], [5.612, 3.394, 6.526], [0.353, 2.418, 8.022], [10.269, 0.332, 6.528], [8.254, 7.881, 8.349], [9.305, 3.006, 10.175], [8.756, 3.938, 7.784], [3.432, 5.638, 8.232], [9.342, 2.672, 8.616], [1.856, 1.439, 10.84], [3.878, 8.43, 12.33], [6.028, 1.161, 9.631], [4.197, 3.274, 16.712], [8.632, 3.858, 12.512], [7.351, 5.539, 14.113], [1.41, 6.146, 9.772], [0.407, 1.832, 6.484], [3.043, 1.366, 8.202], [9.001, 9.326, 8.332], [4.945, 4.82, 6.102], [0.233, 7.231, 5.434], [1.623, 9.425, 11.269], [9.237, 6.753, 5.872], [3.323, 7.975, 9.725], [8.638, 3.799, 6.158], [2.546, 6.866, 8.857], [3.883, 5.871, 6.677], [1.753, 7.31, 5.959], [3.17, 8.903, 11.04], [8.8, 5.022, 13.618], [3.88, 10.439, 10.344], [9.83, 2.774, 5.657], [2.514, 5.866, 5.782], [5.71, 3.415, 8.13], [1.995, 0.442, 13.475], [1.321, 0.363, 12.01], [7.04, 8.724, 5.956], [5.669, 10.283, 18.134], [8.07, 0.112, 13.954], [8.46, 1.379, 8.138], [5.647, 2.752, 9.608], [10.258, 0.612, 12.287], [4.424, 7.41, 6.702], [7.404, 8.302, 11.117], [5.634, 8.903, 5.152], [6.148, 6.432, 13.357], [8.106, 2.957, 11.275], [9.16, 6.843, 7.495], [8.917, 5.226, 5.444], [3.124, 1.424, 9.829], [8.029, 7.433, 9.878], [3.354, 1.25, 6.633], [6.888, 8.104, 7.478], [5.516, 7.301, 14.528], [7.098, 3.296, 5.861], [4.581, 2.198, 6.122], [8.854, 0.055, 7.288], [5.451, 0.661, 12.302], [5.098, 5.438, 12.606], [1.863, 7.658, 7.579], [6.967, 7.282, 12.244], [6.72, 3.482, 10.598], [5.542, 0.148, 10.819], [8.114, 7.74, 5.209], [9.3, 1.566, 23.834], [1.787, 10.348, 15.407], [5.498, 2.987, 17.726], [6.492, 1.563, 23.884], [9.301, 5.068, 23.831], [8.122, 8.622, 20.138], [1.562, 3.315, 22.072], [4.057, 8.564, 23.835], [2.892, 10.361, 18.327], [8.749, 5.074, 20.176], [1.597, 8.622, 18.62], [0.096, 10.313, 23.46], [3.094, 3.049, 17.974], [4.316, 3.34, 19.746], [4.052, 1.571, 23.83], [3.016, 5.004, 20.264], [7.929, 1.565, 22.361], [2.934, 8.58, 20.22], [4.093, 6.814, 21.875], [0.42, 10.323, 18.238], [9.307, 8.566, 23.834], [5.427, 7.178, 17.847], [2.858, 6.878, 18.286], [4.049, 5.068, 23.835], [6.49, 5.064, 23.885], [4.086, 3.322, 21.875], [6.877, 1.5, 18.312], [5.346, 6.815, 23.46], [6.842, 8.586, 18.363], [2.68, 5.066, 22.359], [9.352, 3.186, 19.716], [9.356, 6.978, 19.692], [4.339, 6.786, 19.706], [6.812, 3.315, 22.071], [0.098, 6.815, 23.456], [1.246, 1.567, 16.385], [9.722, 6.264, 13.081], [8.121, 1.505, 20.166], [0.16, 1.549, 20.03], [9.338, 3.314, 21.877], [1.599, 1.531, 18.586], [9.557, 10.322, 19.777], [7.928, 5.065, 22.36], [4.351, 10.303, 19.738], [9.34, 10.313, 21.876], [1.242, 5.066, 23.882], [0.169, 7.001, 18.099], [8.48, 10.254, 15.95], [1.241, 1.564, 23.888], [6.498, 8.566, 23.886], [6.815, 10.314, 22.068], [5.341, 3.315, 23.458], [5.44, 1.621, 19.89], [1.715, 8.557, 16.517], [6.816, 6.816, 22.074], [5.348, 10.313, 23.459], [1.565, 10.315, 22.072], [4.091, 10.312, 21.878], [0.444, 3.428, 18.423], [9.341, 6.816, 21.874], [7.932, 1.434, 11.733], [2.684, 8.566, 22.361], [2.678, 1.566, 22.361], [2.89, 1.662, 20.21], [10.315, 9.628, 15.24], [1.568, 6.817, 22.066], [5.451, 8.528, 19.971], [0.092, 3.314, 23.461], [9.507, 4.593, 15.051], [7.933, 8.565, 22.362], [1.248, 8.564, 23.884], [0.165, 8.587, 20.088], [3.686, 9.768, 15.394], [7.13, 1.23, 16.236], [8.104, 3.184, 18.162], [8.015, 6.875, 18.228], [3.283, 5.997, 13.276], [3.848, 7.44, 16.022], [6.679, 5.131, 17.429], [8.304, 10.358, 18.134], [0.349, 6.316, 11.411], [10.492, 7.243, 15.618], [4.093, 2.252, 15.508], [1.842, 6.532, 14.605], [7.47, 8.692, 16.283], [6.208, 9.214, 10.52], [5.468, 5.039, 19.526], [1.618, 5.14, 18.377], [0.118, 3.056, 15.68], [5.358, 0.543, 14.577]]}, "structure_after_r2SCAN": {"cell_angstrom": [10.5, 10.5, 29.0], "elements": "Si O Si O O O O O O Si O O Si O O O Si O O O Si O O O Si O O O O O Si O Si Si Si Si Si Si O O O O O Si Si O O O Si O O Si O Si Si O O Si O Si O O O O Si O O O O O Si O O Hf O O O O O O O O Hf Hf O Hf O O Hf O O O O O O O O O Hf Hf Hf Hf Hf Hf Hf O Hf O O O O O Hf Hf Hf Hf O O O Hf O O O Hf O O O Hf O O O O O Hf Hf O O O O Hf O Hf O O O O O O Hg La La O Hg La O O O O O Hg Hg La", "tags": "001010011000010001111111000001010000111000110110110101100110010001101110211221221112112121212112221212111221111211212211222211222212122112121221111111111111111111", "positions_angstrom": [[4.132, 8.754, 5.814], [2.688, 8.373, 5.112], [8.74, 0.207, 12.312], [7.721, 10.191, 6.175], [8.518, 9.236, 11.671], [3.812, 10.216, 6.422], [1.936, 1.716, 5.932], [4.14, 2.655, 10.174], [4.667, 5.196, 16.132], [5.612, 3.394, 6.526], [0.353, 2.418, 8.022], [10.269, 0.332, 6.528], [8.254, 7.881, 8.349], [9.359, 3.088, 10.156], [8.756, 3.938, 7.784], [3.432, 5.638, 8.232], [9.342, 2.672, 8.616], [1.832, 1.45, 10.706], [3.798, 8.326, 12.35], [6.022, 1.118, 9.535], [4.521, 3.618, 16.425], [8.644, 3.799, 12.525], [7.376, 5.487, 14.084], [1.402, 6.136, 9.735], [0.407, 1.832, 6.484], [3.043, 1.366, 8.202], [9.001, 9.326, 8.332], [4.945, 4.82, 6.102], [0.233, 7.231, 5.434], [1.634, 9.422, 11.208], [9.237, 6.753, 5.872], [3.343, 7.965, 9.711], [8.638, 3.799, 6.158], [2.546, 6.866, 8.857], [3.883, 5.871, 6.677], [1.753, 7.31, 5.959], [3.168, 8.862, 11.046], [8.836, 5.018, 13.583], [3.897, 10.416, 10.346], [9.83, 2.774, 5.657], [2.514, 5.866, 5.782], [5.71, 3.415, 8.13], [2.103, 0.611, 13.278], [1.347, 0.389, 11.883], [7.04, 8.724, 5.956], [6.021, 10.613, 17.804], [8.153, 0.259, 13.793], [8.46, 1.379, 8.138], [5.674, 2.719, 9.589], [10.286, 0.587, 12.142], [4.424, 7.41, 6.702], [7.406, 8.232, 11.07], [5.634, 8.903, 5.152], [6.196, 6.372, 13.285], [8.147, 2.959, 11.229], [9.16, 6.843, 7.495], [8.917, 5.226, 5.444], [3.162, 1.408, 9.81], [8.075, 7.386, 9.849], [3.354, 1.25, 6.633], [6.888, 8.104, 7.478], [5.774, 7.419, 14.384], [7.098, 3.296, 5.861], [4.581, 2.198, 6.122], [8.854, 0.055, 7.288], [5.566, 0.637, 12.207], [5.113, 5.328, 12.672], [1.863, 7.658, 7.579], [6.981, 7.086, 12.067], [6.747, 3.458, 10.566], [5.573, 0.103, 10.74], [8.114, 7.74, 5.209], [9.722, 1.892, 23.512], [2.036, 10.589, 15.217], [5.853, 3.321, 17.385], [6.912, 1.89, 23.562], [9.722, 5.394, 23.51], [8.493, 8.939, 19.819], [1.982, 3.641, 21.751], [4.478, 8.891, 23.513], [3.238, 10.654, 17.988], [9.119, 5.396, 19.877], [1.948, 8.922, 18.35], [0.517, 10.639, 23.139], [3.45, 3.357, 17.689], [4.708, 3.681, 19.441], [4.473, 1.897, 23.508], [3.406, 5.323, 19.938], [8.35, 1.892, 22.04], [3.318, 8.922, 19.906], [4.514, 7.14, 21.554], [0.771, 10.627, 17.905], [9.728, 8.893, 23.513], [5.771, 7.5, 17.541], [3.21, 7.211, 18.019], [4.47, 5.395, 23.514], [6.912, 5.39, 23.564], [4.507, 3.648, 21.554], [7.249, 1.851, 18.021], [5.767, 7.141, 23.139], [7.191, 8.902, 18.068], [3.101, 5.392, 22.038], [9.73, 3.519, 19.397], [9.704, 7.288, 19.388], [4.726, 7.098, 19.391], [7.233, 3.642, 21.75], [0.519, 7.141, 23.135], [1.632, 1.88, 16.11], [9.715, 6.266, 13.005], [8.516, 1.835, 19.85], [0.54, 1.864, 19.715], [9.759, 3.64, 21.556], [1.974, 1.838, 18.293], [9.926, 10.647, 19.462], [8.349, 5.392, 22.039], [4.713, 10.636, 19.407], [9.762, 10.64, 21.555], [1.663, 5.392, 23.561], [0.536, 7.274, 17.86], [8.805, 10.557, 15.713], [1.662, 1.89, 23.566], [6.919, 8.893, 23.565], [7.236, 10.64, 21.747], [5.762, 3.642, 23.137], [5.825, 1.955, 19.572], [1.953, 8.78, 16.222], [7.238, 7.143, 21.753], [5.77, 10.64, 23.138], [1.986, 10.642, 21.751], [4.512, 10.638, 21.556], [0.798, 3.73, 18.083], [9.762, 7.143, 21.553], [7.992, 1.39, 11.499], [3.105, 8.893, 22.039], [3.098, 1.892, 22.04], [3.29, 1.955, 19.889], [10.563, 9.879, 14.989], [1.988, 7.143, 21.745], [5.824, 8.86, 19.665], [0.513, 3.64, 23.139], [9.526, 4.692, 15.034], [8.354, 8.892, 22.04], [1.669, 8.89, 23.562], [0.529, 8.911, 19.792], [3.946, 10.068, 15.156], [7.52, 1.604, 15.969], [8.448, 3.538, 17.877], [8.396, 7.184, 17.877], [3.329, 5.708, 13.469], [4.09, 7.741, 15.771], [7.028, 5.461, 17.021], [8.639, 10.678, 17.85], [0.316, 6.286, 11.34], [10.642, 7.465, 15.485], [4.394, 2.65, 15.186], [1.873, 6.323, 14.696], [7.803, 8.985, 16.016], [6.214, 9.149, 10.465], [5.858, 5.364, 19.204], [2.02, 5.428, 18.002], [0.364, 3.304, 15.538], [5.656, 0.866, 14.471]]}, "run_times": ["melt and quench of 2 cells with the learned potential PET-MAD, 64 runs (162 atoms): 2,483 to 5,645 s each on 4 vCPUs (AMD EPYC, Intel Xeon).", "r²SCAN relaxation, 117 runs (162 atoms): 129 to 1,489 s each on 16 vCPUs (AMD EPYC, Intel Xeon).", "HSE06 single point, 3 runs (162 atoms): 426 to 849 s each on 16 vCPUs (AMD EPYC, Intel Xeon)."]}